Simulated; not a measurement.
{"series": "Nb on Ge's site in different crystals", "what_changes": "the host, in order of its band gap", "about": "These values are gathered from the members' own records, and the series may have further members that aren't given here. A pair of members is compared in the methods that have both. The methods disagree on it if two put it in opposite orders, each by more than any stated margin, and it's otherwise too close to tell if one is within that margin. Signs are counted likewise. A percentage is null where the mean size is within the margin. Agreement between methods doesn't show that they're right.", "quantities": [{"quantity": "the donor level, at which it stops being positive, in eV below the conduction-band bottom", "methods_and_checks": ["Each member is one guest atom in a supercell at one k-point, corrected for the cell's size, and usually by a larger cell in r²SCAN, which in narrow gaps has four. With VASP its structures were searched for in PBEsol and relaxed in r²SCAN, with rVV10 where that is named. The hybrids HSE06 and DD-RSH-CAM, in our DFT code, start mainly from those and from each other's, and r²SCAN's levels are set against HSE06's band edges, so the three aren't independent. Spin–orbit coupling is left out. Where an element has several sites, members may be on different ones. A value that isn't settled is left out, and the members' own records have further doubts. On 104 measured levels r²SCAN was 14% of the gap off on average, which passed our mark. It missed on 3d metals on a site and in Ge. On 105 measured levels HSE06 was 13% of the gap off on average, which passed our mark. It missed on 3d metals on a site, on interstitials and in Ge. On 98 measured levels DD-RSH-CAM was 16% of the gap off on average, which passed our mark. It missed on 3d metals on a site, on interstitials, in Ge, on single acceptors, on interstitial hydrogen and on 3d metals. The tests of the method as it's run here weren't blind: the calculation, and our rules for which values count, were refined after results on those cases had been seen, though nothing was fitted to them. In earlier blind tests against measurement, all three passed our mark on hydrogen and missed it on single donors, and r²SCAN passed it on 3d metals and missed it on single acceptors. A level in the gap is never negative, so the tally of signs says nothing here."], "members": [{"member": "Ge (Fd-3m)", "note": "None is counted, though there may be one, in r²SCAN and HSE06.", "DD-RSH-CAM": 0.66}, {"member": "GeTe (R3m)", "r²SCAN+rVV10": 0.5, "HSE06": 0.54, "DD-RSH-CAM": 0.45}, {"member": "GeSi3 (P-4m2)", "r²SCAN": 0.61, "HSE06": 0.65, "DD-RSH-CAM": 0.6}, {"member": "GeSi (F-43m)", "r²SCAN": 0.88, "HSE06": 0.95, "DD-RSH-CAM": 0.83}, {"member": "GeSe (Pnma)", "r²SCAN+rVV10": 0.91, "HSE06": 0.89, "DD-RSH-CAM": 0.85}, {"member": "Ge4Se3S (P-1)", "r²SCAN+rVV10": 0.91, "HSE06": 0.88, "DD-RSH-CAM": 0.84}, {"member": "Ge4SeS3 (P-1)", "r²SCAN+rVV10": 1.15, "HSE06": 1.15, "DD-RSH-CAM": 1.1}, {"member": "GeSe2 (I-42d)", "r²SCAN+rVV10": 1.5, "HSE06": 1.65, "DD-RSH-CAM": 1.92}, {"member": "GeO2 (P4_2/mnm)", "note": "It isn't settled in r²SCAN.", "HSE06": 0.89, "DD-RSH-CAM": 1.48}, {"member": "GeO2 (P3_121)", "note": "It is (+1/−1) in HSE06. It rests on a trapped carrier's orbital in r²SCAN.", "r²SCAN": 0.88, "HSE06": 0.53, "DD-RSH-CAM": 1.83}], "agreement": {"margin": 0.05, "all methods": {"on_each_member's_sign": {"agree": 9, "disagree": 0}, "on_each_pair's_order": {"agree": 22, "disagree": 8, "too_close_to_tell": 6}}, "HSE06 against DD-RSH-CAM": {"on_each_member's_sign": {"agree": 9, "disagree": 0}, "on_each_pair's_order": {"agree": 22, "disagree": 8, "too_close_to_tell": 6}, "mean_difference": -0.197, "mean_absolute_difference_as_percent_of_the_mean_size": 25.8, "mean_absolute_difference_in_changes_between_members_as_percent_of_their_mean_size": 75.2}, "r²SCAN+rVV10 against DD-RSH-CAM": {"on_each_member's_sign": {"agree": 5, "disagree": 0}, "on_each_pair's_order": {"agree": 9, "disagree": 0, "too_close_to_tell": 1}, "mean_difference": -0.038, "mean_absolute_difference_as_percent_of_the_mean_size": 12.6, "mean_absolute_difference_in_changes_between_members_as_percent_of_their_mean_size": 30.9}, "r²SCAN against DD-RSH-CAM": {"on_each_member's_sign": {"agree": 3, "disagree": 0}, "on_each_pair's_order": {"agree": 2, "disagree": 0, "too_close_to_tell": 1}, "mean_difference": -0.297, "mean_absolute_difference_as_percent_of_the_mean_size": 31.0, "mean_absolute_difference_in_changes_between_members_as_percent_of_their_mean_size": 81.3}}}, {"quantity": "the acceptor level, at which it turns negative, in eV above the valence-band top", "methods_and_checks": ["Each member is one guest atom in a supercell at one k-point, corrected for the cell's size, and usually by a larger cell in r²SCAN, which in narrow gaps has four. With VASP its structures were searched for in PBEsol and relaxed in r²SCAN, with rVV10 where that is named. The hybrids HSE06 and DD-RSH-CAM, in our DFT code, start mainly from those and from each other's, and r²SCAN's levels are set against HSE06's band edges, so the three aren't independent. Spin–orbit coupling is left out. Where an element has several sites, members may be on different ones. A value that isn't settled is left out, and the members' own records have further doubts. On 104 measured levels r²SCAN was 14% of the gap off on average, which passed our mark. It missed on 3d metals on a site and in Ge. On 105 measured levels HSE06 was 13% of the gap off on average, which passed our mark. It missed on 3d metals on a site, on interstitials and in Ge. On 98 measured levels DD-RSH-CAM was 16% of the gap off on average, which passed our mark. It missed on 3d metals on a site, on interstitials, in Ge, on single acceptors, on interstitial hydrogen and on 3d metals. The tests of the method as it's run here weren't blind: the calculation, and our rules for which values count, were refined after results on those cases had been seen, though nothing was fitted to them. In earlier blind tests against measurement, all three passed our mark on hydrogen and missed it on single donors, and r²SCAN passed it on 3d metals and missed it on single acceptors. A level in the gap is never negative, so the tally of signs says nothing here."], "members": [{"member": "Ge (Fd-3m)", "r²SCAN": 0.15, "HSE06": 0.17, "DD-RSH-CAM": 0.11}, {"member": "GeTe (R3m)", "note": "None was found in each method."}, {"member": "GeSi3 (P-4m2)", "r²SCAN": 0.52, "HSE06": 0.52, "DD-RSH-CAM": 0.52}, {"member": "GeSi (F-43m)", "r²SCAN": 0.38, "HSE06": 0.37, "DD-RSH-CAM": 0.33}, {"member": "GeSe (Pnma)", "r²SCAN+rVV10": 1.12, "HSE06": 1.23, "DD-RSH-CAM": 1.23}, {"member": "Ge4Se3S (P-1)", "r²SCAN+rVV10": 1.12, "HSE06": 1.26, "DD-RSH-CAM": 1.24}, {"member": "Ge4SeS3 (P-1)", "r²SCAN+rVV10": 1.2, "HSE06": 1.34, "DD-RSH-CAM": 1.32}, {"member": "GeSe2 (I-42d)", "note": "It is (0/−2) in each method.", "r²SCAN+rVV10": 1.72, "HSE06": 1.8, "DD-RSH-CAM": 2.06}, {"member": "GeO2 (P4_2/mnm)", "note": "None is counted, though there may be one, in each method."}, {"member": "GeO2 (P3_121)", "note": "It is (+1/−1) in HSE06. It isn't settled in r²SCAN.", "HSE06": 5.05, "DD-RSH-CAM": 7.4}], "agreement": {"margin": 0.05, "all methods": {"on_each_member's_sign": {"agree": 8, "disagree": 0}, "on_each_pair's_order": {"agree": 27, "disagree": 0, "too_close_to_tell": 1}}, "DD-RSH-CAM against HSE06": {"on_each_member's_sign": {"agree": 8, "disagree": 0}, "on_each_pair's_order": {"agree": 27, "disagree": 0, "too_close_to_tell": 1}, "mean_difference": 0.309, "mean_absolute_difference_as_percent_of_the_mean_size": 23.4, "mean_absolute_difference_in_changes_between_members_as_percent_of_their_mean_size": 42.1}, "r²SCAN+rVV10 against HSE06": {"on_each_member's_sign": {"agree": 4, "disagree": 0}, "on_each_pair's_order": {"agree": 5, "disagree": 0, "too_close_to_tell": 1}, "mean_difference": -0.117, "mean_absolute_difference_as_percent_of_the_mean_size": 8.3, "mean_absolute_difference_in_changes_between_members_as_percent_of_their_mean_size": 11.7}, "r²SCAN against HSE06": {"on_each_member's_sign": {"agree": 3, "disagree": 0}, "on_each_pair's_order": {"agree": 3, "disagree": 0}, "mean_difference": -0.00333, "mean_absolute_difference_as_percent_of_the_mean_size": 2.8, "mean_absolute_difference_in_changes_between_members_as_percent_of_their_mean_size": 8.6}}}, {"quantity": "formation energy from the elements at 0 K, with the Fermi level in mid-gap, in eV", "methods_and_checks": ["The guest comes from its element at 0 K, and any atom that it replaces returns to its own, so no compound limits their chemical potentials. The Fermi level is in the middle of HSE06's gap, and each method has its own lowest charge there. The elements have r²SCAN's structures and magnetic orders in each method, but for weak moments and moves worth under 0.05 eV, and any change that r²SCAN found in a larger supercell is added in each. Unless it's noted otherwise, the r²SCAN and rev-vdW-DF2 values are VASP's, shifted by our DFT code's difference from it on single points in r²SCAN. The HSE06 value comes from the same code and supercells as its levels, with no dispersion forces. The rev-vdW-DF2 value comes from single points in VASP on r²SCAN's structures and spins, at each charge within 0.5 eV of the lowest in r²SCAN. HSE06's and rev-vdW-DF2's formation energies haven't been checked against measurements."], "members": [{"member": "Ge (Fd-3m)", "note": "HSE06's value rests on elemental Nb, and a hybrid is poorly suited to a metal with partly filled d bands.", "r²SCAN": 2.42, "HSE06": 2.6, "rev-vdW-DF2": 2.84}, {"member": "GeTe (R3m)", "note": "The charge in mid-gap is 0 in r²SCAN+rVV10, 0 in HSE06, +1 in rev-vdW-DF2. HSE06's value rests on elemental Nb, and a hybrid is poorly suited to a metal with partly filled d bands.", "r²SCAN+rVV10": 0.36, "HSE06": 0.19, "rev-vdW-DF2": 1.18}, {"member": "GeSi3 (P-4m2)", "note": "The charge in mid-gap is 0 in r²SCAN, 0 in HSE06, +1 in rev-vdW-DF2. HSE06's value rests on elemental Nb, and a hybrid is poorly suited to a metal with partly filled d bands.", "r²SCAN": 3.05, "HSE06": 3.12, "rev-vdW-DF2": 3.06}, {"member": "GeSi (F-43m)", "note": "HSE06's value rests on elemental Nb, and a hybrid is poorly suited to a metal with partly filled d bands.", "r²SCAN": 2.86, "HSE06": 2.94, "rev-vdW-DF2": 3.09}, {"member": "GeSe (Pnma)", "note": "The charge in mid-gap is 0 in r²SCAN+rVV10, 0 in HSE06, +1 in rev-vdW-DF2. HSE06's value rests on elemental Nb, and a hybrid is poorly suited to a metal with partly filled d bands.", "r²SCAN+rVV10": 0.2, "HSE06": 0.03, "rev-vdW-DF2": 0.9}, {"member": "Ge4Se3S (P-1)", "note": "The charge in mid-gap is 0 in r²SCAN+rVV10, 0 in HSE06, +1 in rev-vdW-DF2. HSE06's value rests on elemental Nb, and a hybrid is poorly suited to a metal with partly filled d bands.", "r²SCAN+rVV10": -0.11, "HSE06": -0.25, "rev-vdW-DF2": 0.72}, {"member": "Ge4SeS3 (P-1)", "note": "HSE06's value rests on elemental Nb, and a hybrid is poorly suited to a metal with partly filled d bands.", "r²SCAN+rVV10": -0.25, "HSE06": -0.41, "rev-vdW-DF2": 0.57}, {"member": "GeSe2 (I-42d)", "note": "HSE06's value rests on elemental Nb, and a hybrid is poorly suited to a metal with partly filled d bands.", "r²SCAN+rVV10": -0.6, "HSE06": -0.55, "rev-vdW-DF2": -0.34}, {"member": "GeO2 (P4_2/mnm)", "note": "HSE06's value rests on elemental Nb, and a hybrid is poorly suited to a metal with partly filled d bands.", "r²SCAN": -3.18, "HSE06": -3.12, "rev-vdW-DF2": -2.99}, {"member": "GeO2 (P3_121)", "note": "HSE06's value rests on elemental Nb, and a hybrid is poorly suited to a metal with partly filled d bands.", "r²SCAN": -3.86, "HSE06": -3.64, "rev-vdW-DF2": -3.84}], "agreement": {"margin": 0.1, "all methods": {"on_each_member's_sign": {"agree": 7, "disagree": 2, "too_close_to_tell": 1}, "on_each_pair's_order": {"agree": 44, "disagree": 0, "too_close_to_tell": 1}}, "rev-vdW-DF2 against HSE06": {"on_each_member's_sign": {"agree": 7, "disagree": 2, "too_close_to_tell": 1}, "on_each_pair's_order": {"agree": 44, "disagree": 0, "too_close_to_tell": 1}, "mean_difference": 0.428, "mean_absolute_difference_as_percent_of_the_mean_size": 28.5, "mean_absolute_difference_in_changes_between_members_as_percent_of_their_mean_size": 20.1}, "r²SCAN against HSE06": {"on_each_member's_sign": {"agree": 5, "disagree": 0}, "on_each_pair's_order": {"agree": 10, "disagree": 0}, "mean_difference": -0.122, "mean_absolute_difference_as_percent_of_the_mean_size": 4.0, "mean_absolute_difference_in_changes_between_members_as_percent_of_their_mean_size": 2.2}, "r²SCAN+rVV10 against HSE06": {"on_each_member's_sign": {"agree": 4, "disagree": 0, "too_close_to_tell": 1}, "on_each_pair's_order": {"agree": 10, "disagree": 0}, "mean_difference": 0.118, "mean_absolute_difference_as_percent_of_the_mean_size": 48.3, "mean_absolute_difference_in_changes_between_members_as_percent_of_their_mean_size": 24.5}}}]}